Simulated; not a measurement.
{"formula": "C13H17ClN4O", "space_group": "P-1", "property": "effective masses", "method": {"name": "r²SCAN+rVV10 without spin–orbit coupling or phonons, as the bare bands' conductivity masses, averaged over each edge's carriers at 300 K", "program": "The DFT code and BoltzTraP2 26.3.1"}, "notes": ["A carrier's mass is the harmonic mean over directions.", "The distance to the next band is the least at one k-point, among the states within 0.1 eV of the edge.", "A density-of-states mass gives the effective density of states at 300 K, and can lie under the conductivity mass where a band isn't parabolic.", "Values are capped at 50 mₑ. A heavier mass is only rough, and the interpolation's noise can make it far too light.", "Coordinates of k are in the reciprocal axes of the conventional cell.", "The remaining notes are on the crystal's structure and ground state.", "In a crystal of molecules, the gap in r²SCAN+rVV10 was typically 35 to 45% narrower than by G₀W₀ in our tests."], "caution": "Some of these results are doubtful; see the notes after them.", "values": {"electron_mass_mₑ": 12, "electron_masses_by_direction_mₑ": {"at 9° from the normal to the ac plane": 6.2, "at 8° from a": 13, "normal to the ab plane": "over 50"}, "electron_density_of_states_mass_mₑ": 8.1, "effective_density_of_conduction_states_at_300_K_per_cm3": 5.8e+20, "conduction_bottom_at": "zone-boundary point k = (0.5, 0, 0)", "distance_to_the_next_conduction_band_eV": 0.04, "hole_mass_mₑ": "over 50", "hole_masses_by_direction_mₑ": {"at 14° from c": 39, "at 21° from [110]": "over 50", "at 12° from [1−10]": "over 50"}, "hole_density_of_states_mass_mₑ": 18, "effective_density_of_valence_states_at_300_K_per_cm3": 1.9e+21, "valence_top_at": "zone-boundary point k = (0, 0, 0.5)", "distance_to_the_next_valence_band_eV": 0.0}, "structure": {"cell": {"a": 8.987, "b": 8.855, "c": 9.794, "alpha": 91.55, "beta": 95.85, "gamma": 116.69}, "sites": [["C", "2i", 0.0105, 0.2451, 0.0426], ["C", "2i", 0.1684, 0.7389, 0.4358], ["C", "2i", 0.1984, 0.3421, 0.0335], ["C", "2i", 0.1963, 0.9138, 0.8083], ["C", "2i", 0.2211, 0.3867, 0.8848], ["C", "2i", 0.2139, 0.6589, 0.541], ["C", "2i", 0.2544, 0.0059, 0.6968], ["C", "2i", 0.2714, 0.505, 0.1305], ["C", "2i", 0.2846, 0.232, 0.0762], ["C", "2i", 0.2826, 0.8301, 0.3482], ["C", "2i", 0.3734, 0.6729, 0.5552], ["C", "2i", 0.4293, 0.0632, 0.7199], ["C", "2i", 0.4433, 0.8418, 0.366], ["H", "2i", 0.0569, 0.1943, 0.2453], ["H", "2i", 0.0444, 0.7329, 0.4253], ["H", "2i", 0.1271, 0.5878, 0.6112], ["H", "2i", 0.1596, 0.4646, 0.8539], ["H", "2i", 0.1687, 0.2733, 0.8132], ["H", "2i", 0.1799, 0.0251, 0.6119], ["H", "2i", 0.2087, 0.5832, 0.1042], ["H", "2i", 0.22, 0.1064, 0.0214], ["H", "2i", 0.26, 0.4759, 0.2378], ["H", "2i", 0.25, 0.8922, 0.2654], ["H", "2i", 0.2889, 0.2164, 0.1865], ["H", "2i", 0.3353, 0.8873, 0.9874], ["H", "2i", 0.3548, 0.4577, 0.8763], ["H", "2i", 0.4048, 0.5796, 0.1212], ["H", "2i", 0.4136, 0.2912, 0.0517], ["H", "2i", 0.3979, 0.2325, 0.5134], ["H", "2i", 0.4204, 0.6143, 0.6323], ["O", "2i", 0.0972, 0.7696, 0.052], ["N", "2i", 0.0332, 0.8256, 0.8363], ["N", "2i", 0.332, 0.9212, 0.8889], ["N", "2i", 0.4759, 0.0134, 0.8379], ["N", "2i", 0.4824, 0.7631, 0.4696], ["Cl", "2i", 0.1956, 0.2568, 0.4481]], "relaxed_in": "r²SCAN+rVV10", "starting_structure": "a measured one from the Crystallography Open Database"}, "ground_state": {"method": "r²SCAN+rVV10", "program": "dft", "energy_above_hull_meV_per_atom": 174, "magnetic_order": "none"}, "notes_on_the_results": {"notes": ["Electrons, whose edge lies at the zone-boundary point k = (0.5, 0, 0): 6.18 mₑ at 9° from the normal to the ac plane, 12.7 at 8° from a and 270 normal to the ab plane, with a harmonic mean of 12.3. Their density-of-states mass, with all bands and valleys, is 8.14 mₑ. At the edge's own wavevector, the next band lies 0.21 eV higher. Among the states within 0.1 eV of the edge, that vertical distance falls to about 0.04 eV.", "Holes, whose edge lies at the zone-boundary point k = (0, 0, 0.5): 39.3 mₑ at 14° from c, 61 at 21° from [110] and 99 at 12° from [1−10], with a harmonic mean of 58. Their density-of-states mass, with all bands and valleys, is 17.8 mₑ. At the edge's own wavevector, the next band lies 0.04 eV lower. Among the states within 0.1 eV of the edge, that vertical distance falls to zero.", "HSE06 puts the valence top at zone-boundary point k = (−0.5, 0.5, 0.5), so the holes' masses may differ from these."], "on_the_method": {"known_error": "We have no test on crystals of molecules or on bands as narrow as its electrons' and holes', whose masses depend strongly on the functional, and whose real carriers often hop as small polarons."}}, "run_times": {"this_property": ["r²SCAN+rVV10 single point with band energies, 4 runs (72 atoms, 18 k-points): from 31 s (bands at 50 k-points) to 90 s (bands at 320 k-points) on 16 vCPUs (Intel Xeon), summing to 4.3 min.", "BoltzTraP2, band interpolation and Boltzmann transport (72 atoms, 5 bands, 138 irreducible k-points): 2 s on 4 vCPUs (AMD EPYC).", "Together these used 69 vCPU-minutes."]}}